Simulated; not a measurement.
{"formula": "BaY2Se4", "space_group": "Pnma", "property": "refractive index and optical absorption", "method": {"name": "r²SCAN+rVV10 by independent particles, moved to HSE06's gap, without excitons, local fields, phonons or spin–orbit coupling", "program": "dft", "known_error": "In our tests on 54 crystals with direct gaps over 1.2 eV, it missed the refractive index measured below the gap by 3% on average, while Abbe numbers were about a quarter too high, and absorption near the edge was often only half the measured."}, "notes": ["The onsets share the error of HSE06's gap. In our tests on 150 semiconductors to which it gave 1 to 4 eV, HSE06 missed the measured gap by 0.3 eV on average, and was up to about 1 eV too narrow in ionic ones.", "The remaining notes are on the crystal's structure and ground state.", "The gap in r²SCAN+rVV10 is typically 20 to 30% too narrow, by our tests."], "caution": "Some of these results are doubtful; see the notes after them.", "structure": {"cell": {"a": 12.729, "b": 4.182, "c": 15.1}, "sites": [["Ba", "4c", 0.2408, 0.25, 0.1645], ["Y", "4c", 0.0648, 0.25, 0.3915], ["Y", "4c", 0.0795, 0.25, 0.9003], ["Se", "4c", 0.0855, 0.25, 0.5773], ["Se", "4c", 0.2935, 0.25, 0.8363], ["Se", "4c", 0.3733, 0.25, 0.5253], ["Se", "4c", 0.4762, 0.25, 0.2832]], "relaxed_in": "r²SCAN+rVV10", "starting_structure": "a calculated one from the Materials Project"}, "values": {"refractive_index_at_long_wavelengths": 2.47, "electronic_permittivity": 6.1, "refractive_index_at_589_nm": 2.65, "refractive_index_at_589_nm_by_polarisation": {"along a": 2.61, "along b": 2.67, "along c": 2.66}, "birefringence_at_long_wavelengths": 0.049, "birefringence_at_589_nm": 0.068, "abbe_number": null, "onset_of_direct_absorption_at_1_per_μm_eV": 2.93, "onset_above_band_gap_eV": 0.78, "onset_of_direct_absorption_at_10_per_μm_eV": 3.56, "direct_absorption_at_589_nm_per_μm": 0, "efficiency_of_an_ideal_solar_cell_0.5_μm_thick_by_direct_absorption_percent": 5.6}, "ground_state": {"method": "r²SCAN+rVV10", "program": "dft", "energy_above_hull_meV_per_atom": 0, "magnetic_order": "none"}, "notes_on_the_results": {"notes": ["Every transition is moved up by 0.43 eV, which makes the least direct gap 2.16 eV, as in HSE06. That is also its band gap.", "The transition across r²SCAN+rVV10's least direct gap, at Γ, is forbidden or nearly so: its Kane energy 2|p|²/m is under 0.01 eV. The first transition at that point whose mean Kane energy is 1 eV or more lies 1.19 eV higher.", "Direct absorption that is under 1 per μm, but can still matter in a thick piece, begins at the least direct gap of 2.16 eV.", "Some polarisation reaches 1 per μm at 2.73 eV, and at 3.03 eV all of them do, a spread of 0.30 eV. By axis, it is first reached at 2.92 eV along a, 3.03 eV along b and 2.73 eV along c.", "Up to 9 eV, the mean ε₂, smoothed, has peaks of 9.4 at 4.2 eV and 8.7 at 6.6 eV.", "The mean index rises by 0.1660 from 656 to 486 nm, for an Abbe number of 9.9, which doesn't count, since the crystal absorbs at or near those wavelengths.", "Sunlight (AM1.5G) offers 11.4 mA/cm² above the band gap of 2.16 eV, of which a film 500 nm thick on a mirror, with no reflection at its front, absorbs 3.3. With only the radiative loss of a perfect absorber with that gap, a film's efficiency would be 5.6%.", "Spin–orbit coupling, which is left out, narrows the band gap by 0.08 eV, and may move the onsets by as much. The absorption at 589 nm could then be much stronger."]}, "run_times": {"this_property": ["HSE06 single point with band energies (28 atoms, 10 k-points, bands at 2 k-points): 42 s on 32 vCPUs (AMD EPYC).", "r²SCAN+rVV10 single point with independent-particle optics, 2 runs (28 atoms, 24 k-points): 48 s (1 k-point for the optics, 112 empty bands) and 18 min (202 empty bands) on 16 vCPUs (AMD EPYC).", "Together these used 5.4 vCPU-hours."]}}